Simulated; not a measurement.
{"formula": "Sr4SbAsO", "space_group": "I4mm", "property": "lattice thermal conductivity", "of": {"temperature_K": 300}, "method": {"name": "the phonons' Boltzmann equation with three-phonon, four-phonon and isotope scattering, and wave-like tunnelling between branches, on forces from r²SCAN+rVV10", "program": "The DFT code, phono3py 4.13 and FourPhonon 1.3, with our own scripts for the force constants", "known_error": "In our test of r²SCAN near 300 K on 44 crystals that are bonded in three dimensions, it lay typically 13% above single crystals' measured values and 50% above polycrystals', and one in ten was off by a factor of 2."}, "notes": ["Sb and As are ordered here on sites with like surroundings, over which a real sample may mix them at random. The conductivity is the ordered model's. Scattering by disorder is left out, so the disordered alloy's may be several times lower, above all where it mixes unlike masses.", "The conductivity is a mean over directions, for the perfect lattice as it is at 0 K, whether or not that survives to this temperature.", "The force constants were fitted to the forces in 148 randomly displaced supercells, with Born charges found by perturbation theory with r²SCAN.", "The strongest bonds set the cubic forces' share, which says little of a loosely held atom.", "The carriers' medians are weighted by the heat that each mode carries, and that of the free path needn't be the product of the other two. These medians follow whichever modes still carry the heat, so more scattering can raise them.", "Branches are counted from the lowest at each wavevector.", "The phonons' mesh has 2,250 wavevectors, and a listed mode's share of the heat is that of all its equivalent wavevectors together. The modes nearest Γ also stand for the longer waves that the mesh misses, so their shares, and those of the lowest frequencies, depend on the mesh.", "Tunnelling between branches is in the conductivity, and is left out of the shares of the heat and of the medians.", "An element's sites are numbered in the order in which the structure lists them.", "Wavevectors q are in the reciprocal axes of the conventional cell.", "The values leave out spin–orbit coupling.", "The remaining notes are on the crystal's structure and ground state.", "The gap in r²SCAN+rVV10 is typically 20 to 30% too narrow, by our tests.", "With spin–orbit coupling a gap in r²SCAN+rVV10 is usually too narrow, so it needn't be nearer the real one than the gap without."], "values": {"conductivity_W_per_m_K": 2.0, "conductivity_by_axis_W_per_m_K": {"a": 2.3, "b": 2.3, "c": 1.6}, "isotopically_pure_conductivity_W_per_m_K": 2.0, "conductivity_in_100_nm_grains_W_per_m_K": 1.5, "conductivity_by_axis_within_one_100_nm_grain_W_per_m_K": {"a": 1.8, "b": 1.8, "c": 0.99}, "frequency_below_which_heat_is_carried_in_100_nm_grains_cm-1": {"50%": 67, "90%": 223}, "percent_of_heat_by_the_lowest_three_branches_in_100_nm_grains": 51, "lattice_thermal_diffusivity_mm2_per_s": 1.5, "isochoric_heat_capacity_MJ_per_m3_K": 1.36, "heat_carriers": {"median_free_path_nm": 24, "median_speed_km_per_s": 2.4, "median_lifetime_ps": 8.5, "percent_of_heat_capacity_that_carries_half_the_heat": 1.1}, "frequency_below_which_heat_is_carried_cm-1": {"50%": 43, "90%": 195}, "percent_of_heat_by_frequency_cm-1": {"0 to 50": 56, "50 to 100": 22, "100 to 150": 8, "150 to 200": 4, "200 to 250": 3, "250 to 300": 1, "300 to 350": 1, "over 350": 5}, "percent_of_heat_by_branch": {"1": 21, "2": 18, "3": 24, "4": 3, "5": 6, "6": 2, "7 to 21": 26}, "modes_that_carry_the_most_heat": [{"branch": 3, "at": "q = (1/15, 0, 1/5)", "equivalent_wavevectors": 8, "frequency_cm-1": 26, "speed_km_per_s": 4.2, "lifetime_ps": 34, "percent_of_heat": 3.7}, {"branch": 3, "at": "q = (1/15, 0, 0)", "equivalent_wavevectors": 4, "frequency_cm-1": 21, "speed_km_per_s": 4.4, "lifetime_ps": 43, "percent_of_heat": 3.2}, {"branch": 1, "at": "q = (1/15, 0, 0)", "equivalent_wavevectors": 4, "frequency_cm-1": 11, "speed_km_per_s": 2.5, "lifetime_ps": 130, "percent_of_heat": 3.1}, {"branch": 3, "at": "q = (0, 0, 1/5)", "equivalent_wavevectors": 2, "frequency_cm-1": 16, "speed_km_per_s": 4.2, "lifetime_ps": 88, "percent_of_heat": 2.3}, {"branch": 3, "at": "q = (1/15, 1/15, 1/5)", "equivalent_wavevectors": 8, "frequency_cm-1": 32, "speed_km_per_s": 4.1, "lifetime_ps": 19, "percent_of_heat": 1.8}, {"branch": 2, "at": "q = (0, 0, 1/5)", "equivalent_wavevectors": 2, "frequency_cm-1": 10, "speed_km_per_s": 2.4, "lifetime_ps": 190, "percent_of_heat": 1.8}, {"branch": 1, "at": "q = (0, 0, 1/5)", "equivalent_wavevectors": 2, "frequency_cm-1": 10, "speed_km_per_s": 2.4, "lifetime_ps": 190, "percent_of_heat": 1.8}, {"branch": 1, "at": "q = (1/15, 0, 1/5)", "equivalent_wavevectors": 8, "frequency_cm-1": 15, "speed_km_per_s": 2.5, "lifetime_ps": 41, "percent_of_heat": 1.5}], "heat_capacity_weighted_anharmonic_linewidth_percent_of_frequency": 2.9, "cubic_forces_at_classical_thermal_displacements_percent_of_harmonic": 17, "four_phonon_percent_of_heat_carrying_phonons_scattering": 12, "tunnelling_percent_of_conductivity": 6}, "structure": {"cell": {"a": 4.871, "c": 17.063}, "sites": [["Sr", "2a", 0, 0, 0], ["Sr", "2a", 0, 0, 0.3498], ["Sr", "4b", 0, 0.5, 0.1608], ["Sb", "2a", 0, 0, 0.8039], ["As", "2a", 0, 0, 0.5317], ["O", "2a", 0, 0, 0.1465]], "relaxed_in": "r²SCAN+rVV10", "starting_structure": "a calculated one, made by putting other elements into a structure from the Materials Project or the Crystallography Open Database and relaxing it with the learned potential PET-OMat"}, "ground_state": {"method": "r²SCAN+rVV10", "program": "dft", "energy_above_hull_meV_per_atom": 0, "magnetic_order": "none"}, "notes_on_the_results": {"notes": ["The conductivity would be 16% higher without four-phonon scattering, and 3% lower in the relaxation-time approximation.", "Our own correction for the longest sound waves, which phono3py's mesh samples poorly, gives 10% of the conductivity.", "The grains' walls are taken to scatter every phonon. The conductivity in grains includes 0.12 W/(m K) of tunnelling, which was calculated again with the walls' scattering added to the modes' widths. The values by axis within one grain include tunnelling.", "Tunnelling isn't calculated again for the mean values without four-phonon scattering and with one isotope of each element, but is held at 0.12 W/(m K).", "By the fitted force constants, the lowest optical mode at Γ is 72 cm⁻¹, moving the atoms mostly perpendicular to c, with 80% of its kinetic energy on Sr (73% on Sr1) and 17% on Sb; and the lowest mode of the waves that double the cell, at the zone-boundary point q = (0, 0, 1), is 38 cm⁻¹, moving the atoms mostly perpendicular to c, with 57% of its kinetic energy on Sr (44% on Sr3), 25% on Sb and 15% on As. Under 40 cm⁻¹ the fit can be off by tens of cm⁻¹, and can hide a weak instability. A mode can be low because its atoms are heavy, so these shares needn't show which atom is held most loosely.", "A separate calculation of its harmonic spectrum, by frozen waves, found no imaginary mode at its own wavevectors."]}, "run_times": {"this_property": ["Drawing of randomly displaced supercells: 1 s on 4 vCPUs (AMD EPYC).", "r²SCAN+rVV10 single point, 120 runs: from 8 s (28 atoms, 2×2×2 k-mesh) to 38 s (35 atoms, 3×3×3 k-mesh) on 16 vCPUs, summing to 26 min.", "r²SCAN+rVV10 single point, 32 runs (21 atoms, 12 k-points): 19 to 31 s each on 4 vCPUs (AMD EPYC), summing to 12 min.", "r²SCAN DFPT permittivity and Born charges with their ground state (7 atoms, 72 k-points, 486-point k-mesh for the density and further k-points of its own for the field's response): 2.5 min on 4 vCPUs (AMD EPYC).", "phono3py and FourPhonon, phonon Boltzmann transport with three-phonon scattering and randomly sampled four-phonon processes, after a fit of force constants to given forces (7 atoms, 2,250 three-phonon q-points): 4.3 min on 16 vCPUs (AMD EPYC).", "Together these used 9.0 vCPU-hours."]}}